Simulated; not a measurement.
{"formula": "Rb3ScSi2O7", "space_group": "P6_3/mmc", "property": "spin–orbit splittings at the band edges", "method": {"name": "r²SCAN with spin–orbit coupling", "program": "dft", "known_error": "In our tests on 11 semiconductors with no atom heavier than tellurium, r²SCAN's split-off energies were typically 5% under the measured ones (in Carrier and Wei, arXiv:cond-mat/0403409), while its gaps are usually too narrow, and its spin splittings have had only one test against measurement (Sakano et al., arXiv:1205.3005)."}, "notes": ["The bands, and so the gap, were made self-consistent with spin–orbit coupling, with no atom moved.", "The crystal has an inversion, which with time reversal keeps every level twofold, so no band's spins are split.", "The remaining notes are on the crystal's structure and ground state.", "The gap in r²SCAN is typically 20 to 30% too narrow, by our tests."], "structure": {"cell": {"a": 5.716, "c": 13.696}, "sites": [["Rb", "2b", 0, 0, 0.25], ["Rb", "4f", "1/3", "2/3", 0.6042], ["Sc", "2a", 0, 0, 0], ["Si", "4f", "1/3", "2/3", 0.1273], ["O", "2c", "1/3", "2/3", 0.25], ["O", "12k", 0.1772, 0.3544, 0.0903]], "relaxed_in": "r²SCAN", "starting_structure": "a guess, made by putting other elements into another crystal's structure, and relaxing or resizing it with learned potentials"}, "values": {"r²SCAN_gap_without_the_coupling_eV": 4.43, "r²SCAN_gap_with_the_coupling_eV": 4.43, "valence_top_at": "Γ", "conduction_bottom_at": "Γ", "valence_spin_splitting_meV": 0, "valence_spin_splitting_coefficient_α_eV_Å": 0, "conduction_spin_splitting_meV": 0, "conduction_spin_splitting_coefficient_α_eV_Å": 0}, "ground_state": {"method": "r²SCAN", "program": "dft", "energy_above_hull_meV_per_atom": 0, "magnetic_order": "none"}, "notes_on_the_results": {"notes": ["Without the coupling, neither edge is a threefold level that lies clear of the other bands, so no split-off energy is given."]}, "run_times": {"this_property": ["r²SCAN+SOC single point with band energies (26 atoms, 32 k-points, with a search for the band edges over many further k-points): 10 s on 16 vCPUs (AMD EPYC)."]}}